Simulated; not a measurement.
{"material": "amorphous P₀.₇Si₀.₃O₂.₃₅ on 4H-SiC", "family": "amorphous insulators on GaN and silicon carbide", "design": {"channel": "4H-SiC", "host": "P", "guest": "Si", "share": 0.3, "nitrogen": 0}, "what": "band alignment of amorphous P₀.₇Si₀.₃O₂.₃₅ on 4H-SiC(0001)", "method": "The line-up is the mean of 10 stacks in r²SCAN, and the insulator's edges are the median of 5 vibrating cells in dielectric-dependent PBE0. All were quenched with the learned potential PET-MAD. The channel's edges are HSE06's, with spin–orbit coupling. The code is our DFT code, but for the channel's lattice and spin–orbit shift and the permittivity, which are VASP's. The interfaces are abrupt, with no interlayer. A stack has a gap if r²SCAN gives it over 0.3 eV at its one k-point. The others are averaged in, and the barriers are unsound if they are the majority. The optical permittivity is from r²SCAN in VASP.", "check_against_measurements": {"summary": "Barriers for holes were compared with 18 photoemission values from three groups, mostly of simple oxides on GaN. A change of insulator within one group's values was 0.63 eV off, against 1.03 eV for predicting no change, but among the metal oxides alone it was hardly better than predicting no change. Barriers for electrons failed the same check (1.6 eV off, no better than no change), and oxynitrides, the interface's own dipole and the other properties are unchecked.", "properties": {"barrier for holes": {"bar": "missed, with an error in a change of 0.63 eV, where 0.5 was allowed and predicting no change gives 1.03", "least_change_taken_as_resolved": "0.65 eV"}}, "failed": {"barrier for electrons": "an error in a change of 1.63 eV, against a bar of 0.50 and 1.60 for predicting no change"}}, "known_limit": "Against 12 measured cases on GaN and SiC, ten of this method's conduction edges were within about 0.8 eV, as often high as low. MgO's was about 3 eV too low, and that of an oxide of Al and Ti 1.5 eV too high. So a change in the barrier for electrons between insulators was no better than predicting none.", "caveats": ["By our own rule, a cell is partly crystallised if its cations' strongest Bragg peak is over half a perfect crystal's. Glassy ones have 0.15 to 0.4 of it, and some lie between.", "The hybrid's gaps of these glasses can miss those of real films by about 2 eV either way. Silica's is 9.9 eV against a measured 8.9 (Afanas'ev and Stesmans, 2000), and MgO's barriers on GaN are 2.3 eV for holes and 0.1 for electrons, against a measured 1.2 and 2.8 (Supardan and colleagues, 2019)."], "percent_of_stacks_with_a_gap": 80.0, "channel_gap_ev": 3.137, "values": {"electron_barrier_ev": 4.763, "hole_barrier_ev": 1.808, "insulator_gap_ev": 9.708, "density_g_cm3": 1.936, "optical_permittivity": 1.97}, "standard_errors_of_sampling": {"electron_barrier_ev": 0.217, "hole_barrier_ev": 0.263, "insulator_gap_ev": 0.262, "density_g_cm3": 0.071, "optical_permittivity": 0.047}, "partly_crystallised_but_counted_with_the_rest": {"stacks": "0 of 10", "cells_of_the_glass": "0 of 5"}, "definitions": "The barrier for holes is the channel's valence edge less the insulator's, and that for electrons is the insulator's conduction edge less the channel's. By our own rule, the glass's valence edge passes over one filled level for every 20 anions, which in oxides usually puts it 0.2 to 0.7 eV under the highest, and with nitrogen can put it further. Its conduction edge passes over up to as many empty levels that are spread over fewer than ten atoms.", "run_times": ["r²SCAN and HSE06 on the channel's crystal in our DFT code (8 atoms): 8 s on 16 vCPUs (Intel Xeon).", "melt, quench and vibrations of the glass with PET-MAD, 6 runs (114 atoms): 2,326 to 2,442 s each on 4 vCPUs (AMD EPYC).", "r²SCAN relaxation of the glass in our DFT code, 5 runs (114 atoms): 423 to 877 s each on 16 vCPUs (AMD EPYC, Intel Xeon).", "levels of the glass in our DFT code, once with HSE06 and twice with dielectric-dependent PBE0, 5 runs (114 atoms): 280 to 1,039 s each on 16 vCPUs (AMD EPYC, Intel Xeon).", "r²SCAN relaxation of the glass in our DFT code, with no result: 3,830 s on 16 vCPUs (AMD EPYC).", "melt and quench of the insulator on the channel with PET-MAD, 10 runs (284 atoms): 1,264 to 2,350 s each on 16 vCPUs (AMD EPYC, Intel Xeon).", "r²SCAN relaxation of the stack in our DFT code, 10 runs (380 atoms): 287 to 740 s each on 16 vCPUs (AMD EPYC, Intel Xeon)."]}